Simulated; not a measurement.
{"fragment": "SiF2(CH3)2", "formula": "SiC2H6F2", "face": "Mo(110)", "about": "Part of a network of reactions for the thermal atomic layer deposition of Mo on itself. The slab was cut from the crystal at rev-vdW-DF2's lattice (a = 3.149 Å), and is 6.7 Å thick, with its lowest 50% of atoms held. In rev-vdW-DF2's tests of this slab with Cl, CO and an adatom, a finer k-mesh than the energies' moved an energy of adsorption by up to 0.03 eV (1.5%), a wider cell (where the site was the same) by 0.02 eV (0.8%), and more held layers by 0.02 eV (0.9%), where the percentages are of those energies' mean size. ", "method": "Plane-wave PAW DFT. rev-vdW-DF2 made the structures and vibrations, from starts that learned potentials proposed, and r²SCAN+rVV10, optB88-vdW and RPBE are single points on those structures. optB88-vdW is close kin to rev-vdW-DF2, so their agreement shows little, and RPBE has no dispersion, so it binds large fragments too weakly. A star marks what is adsorbed. Each fragment is alone in its cell on a clean face, where a film that grows is crowded and rough. Energies are electronic, with no zero-point energy unless they say so. The slab is Mo64, with its lowest 32 atoms held, in a cell of 1.12 nm² by 25 Å, with a dipole correction. Its k-mesh is 2×2 shifted for structures and 3×3 for energies, which are extrapolated from a Gaussian smearing of 0.2 eV. Each energy had a search for lower electronic states. rev-vdW-DF2's also tested for a magnet, and the other methods have spin only where it found one. Free molecules and solids were relaxed in rev-vdW-DF2 too, in cells and meshes of their own, and each method has one cutoff for them and the slab. Atoms count as bonded within 1.22 times the sum of their covalent radii plus 0.1 Å, and hollows of different stacking aren't told apart. Wavenumbers are with the slab held still, so by the reduced mass the stretch of a bond to one of its atoms is too low, by up to about half where that atom is much the lighter.", "search": "The learned potential PET-MAD relaxed 112 starts, which were made by bringing the free molecule down onto the face, so a form that lies behind a barrier isn't among them. It then tried 96 changes to the lowest. Another learned potential relaxed 144 more starts. DFT relaxed 5 of the proposed structures.", "known_errors": ["Against 9 binding energies of H, O and small molecules on Ru, Rh and Ir, derived from measurements, the mean absolute error was 0.33 eV (29% of the mean size) in rev-vdW-DF2, 0.49 (43%) in r²SCAN+rVV10, 0.33 (29%) in optB88-vdW and 0.29 (25%) in RPBE. In rev-vdW-DF2, all of them were too strong. RPBE's error is mostly that of NH₃ and two alkanes, which it binds too weakly or not at all. In rev-vdW-DF2, 7 differences between them of over 0.2 eV (0.61 on average) were 25% off, and 100% had the right sign. So rev-vdW-DF2 missed our pass mark (0.2 eV and 25%, with differences under 50% off and 85% right in sign). Trends between faces are barely tested. No measured case had a halogen, a precursor or a large ligand, or was on Mo or a compound.", "A random 75 early fragments were searched again, about three times as hard and from another seed. In rev-vdW-DF2 that found a state over 0.1 eV lower (3% of a mean formation energy) in 6 of them, by at most 0.8 eV. The larger ones among them had had about 50 to 65 starts on PET-MAD, where later ones have 112."], "adsorption_energy_eV": {"reaction": "SiF2(CH3)2(g) → SiF2(CH3)2*", "rev-vdW-DF2": -0.45, "r²SCAN+rVV10": -0.58, "optB88-vdW": -0.54, "RPBE": 0.2, "range": "0.78 eV, 176% of their mean size (0.13 eV without RPBE)", "signs": "differ, but only by RPBE's"}, "formation_energy_eV": {"reaction": "2 CH4(g) + SiH4(g) + 2 HF(g) → SiF2(CH3)2* + 4 H2(g)", "rev-vdW-DF2": -2.78, "r²SCAN+rVV10": -3.05, "optB88-vdW": -2.98, "RPBE": -1.67, "range": "1.38 eV, 53% of their mean size (0.27 eV without RPBE)", "signs": "agree"}, "desorption": {"about": "Whole, by detailed balance with an ideal gas, assuming that every collision sticks with no barrier, on 15 sites a nm². It may react sooner. The adsorbate's atoms vibrate harmonically on a rigid slab, with imaginary modes and those under 50 cm⁻¹ raised to that, which understates the entropy of what is loosely bound.", "°C": [200, 300, 400], "rev-vdW-DF2_zero_point_change_on_adsorbing_eV": 0.0, "free_energy_of_adsorption_at_10_Pa_eV": {"rev-vdW-DF2": [0.72, 0.95, 1.18], "r²SCAN+rVV10": [0.58, 0.81, 1.04], "optB88-vdW": [0.62, 0.86, 1.08]}, "log10_rate_constant_per_s": {"rev-vdW-DF2": [11.6, 12.2, 12.7], "r²SCAN+rVV10": [10.1, 11.0, 11.6], "optB88-vdW": [10.6, 11.4, 12.0], "range": [1.5, 1.2, 1.1]}, "unbound_at_this_structure_or_too_weakly_bound_for_a_rate_in": ["RPBE"]}, "in_rev-vdW-DF2": {"bonded": "F to 1 Mo", "bonds_to_the_slab_Å": {"F11–Mo(s)": [2.44]}, "own_bonds_Å": {"C1–Si5": 1.84, "Si5–C6": 1.84, "Si5–F10": 1.6, "Si5–F11": 1.65}, "bader_charge_e": -0.09, "bader_charges_e": {"C1": -0.78, "Si5": 3.03, "C6": -0.78, "F10": -0.85, "F11": -0.89}, "work_function_eV": {"clean": 4.84, "with_it": 4.4}, "d_band_centre_of_the_bonded_atoms_when_clean_eV": -0.21, "largest_move_of_a_slab_atom_Å": 0.07, "wavenumbers_cm-1": "19 23 28 53 63 83 138 148 186 203 233 300 319 617 687 719 725 775 808 837 901 1251 1252 1388 1392 1399 1401 2921 2925 2998 2999 3023 3023", "poses_and_their_eV_above_it_on_the_structures_mesh": [["F to 1 Mo", 0.0], ["no bond to the slab", 0.17]], "structure_Å": "C1 0.00 0.00 3.89; H2 -1.09 -0.08 3.78; H3 0.38 0.63 3.07; H4 0.21 0.52 4.84; Si5 0.79 -1.66 3.87; C6 2.64 -1.74 3.91; H7 3.08 -1.15 3.09; H8 2.99 -2.78 3.81; H9 3.02 -1.34 4.87; F10 0.19 -2.57 5.04; F11 0.29 -2.45 2.50; Mo(s) 0.36 -2.35 0.07"}, "run_times": ["a search for a fragment's poses with the learned potential PET-MAD (75 atoms): 433 s on 16 vCPUs (Intel Xeon).", "relaxations with a learned potential, and not DFT (75 atoms): 17 s on one shared H100.", "rev-vdW-DF2 relaxation of a slab, 6 runs (64 to 75 atoms): 29 to 894 s each on 16 vCPUs (AMD EPYC, Intel Xeon).", "rev-vdW-DF2 single point on a slab, with a search for lower electronic states, 3 runs (64 to 75 atoms): 20 to 445 s each on 16 vCPUs (AMD EPYC, Intel Xeon).", "r²SCAN+rVV10 single point on a slab, with a search for lower electronic states, 2 runs (64 to 75 atoms): 166 to 237 s each on 16 vCPUs (AMD EPYC).", "optB88-vdW single point on a slab, with a search for lower electronic states, 2 runs (64 to 75 atoms): 41 to 71 s each on 16 vCPUs (AMD EPYC).", "RPBE single point on a slab, with a search for lower electronic states, 2 runs (64 to 75 atoms): 45 to 58 s each on 16 vCPUs (AMD EPYC).", "rev-vdW-DF2 force constants of an adsorbate by finite differences in the DFT code, 2 runs (75 atoms): 719 to 966 s each on 16 vCPUs (Intel Xeon)."]}